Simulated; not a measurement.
{"formula": "Ba2LaReO6", "space_group": "Fm-3m", "property": "magnetic ordering temperature, exchange couplings and magnons", "method": {"name": "r²SCAN linear response, with a classical Monte Carlo", "program": "The DFT code and UppASD 6.0.2"}, "notes": ["These values belong to the calculated collinear order, which may well not be the real one, and another order would have others.", "The spins are turned slightly, with all the electrons free to relax, and the energy is mapped on E = −Σ J e·e over pairs of unit vectors, so a positive J favours parallel spins.", "The model leaves out anisotropy, which can hold a collinear order against a small gain.", "The Curie–Weiss temperature is much rougher than an ordering temperature, and can have the wrong sign where couplings compete.", "A coupling's neighbours are the number of such pairs that an atom of its first site has, on average.", "The values leave out spin–orbit coupling.", "The remaining notes are on the crystal's structure and ground state.", "A real form can lie above another if it is made at high pressure or temperature. DFT can also misrank two forms, as r²SCAN puts rutile above anatase, and hcp Co above bcc.", "Without a U, r²SCAN can turn an insulating oxide or halide with moments into a metal.", "The magnetic orders were compared without spin–orbit coupling, which is strong on Re, and can change which is lowest.", "r²SCAN can give a metal moments that are too large, or that the real one lacks, and can choose the wrong order."], "caution": "Some of these results are doubtful; see the notes after them.", "values": {"curie_temperature_K": null, "mean_field_temperature_K": null, "curie_weiss_temperature_K": 162, "model_keeps_the_order": false, "magnon_bandwidth_meV": null, "mean_spins_with_what_they_induce_μB": {"Re": 2.0}, "chief_couplings": [{"pair": "Re–Re", "distance_Å": 6.09, "neighbours": 12, "J_meV": 7.54}, {"pair": "Re–Re", "distance_Å": 8.62, "neighbours": 6, "J_meV": -7.41}, {"pair": "Re–Re", "distance_Å": 12.19, "neighbours": 12, "J_meV": -0.29}]}, "structure": {"cell": {"a": 8.617}, "sites": [["Ba", "8c", 0.25, 0.25, 0.25], ["La", "4a", 0, 0, 0], ["Re", "4b", 0.5, 0.5, 0.5], ["O", "24e", 0.2727, 0, 0]], "relaxed_in": "r²SCAN", "starting_structure": "a calculated one from the Materials Project"}, "ground_state": {"method": "r²SCAN", "program": "dft", "energy_above_hull_meV_per_atom": 41, "magnetic_order": "ferromagnetic", "kind_of_order_is_decided_in_this_method": false}, "notes_on_the_results": {"notes": ["An oxide or a halide without a gap is often a false metal, whose couplings can be far from the real crystal's.", "In this calculation it is a metal. The moment on La (0.12 μB) counts as induced, and not as a spin. Induced moments are by Hirshfeld's partitioning.", "All of one atom's couplings add up to: Re +41.9 meV. The model fades them out between 12 and 24 Å, and each sum is of the faded ones, though the chief couplings are given whole.", "Cooled in UppASD, the model ends in another collinear order, 1.3 meV per spin below this order. That gain is 5.6% of the cooled state's energy. In that state the Re–Re pairs at 6.09 Å that are parallel in this order have a mean cosine of +0.50, and the Re–Re pairs at 8.62 Å that are parallel in this order have a mean cosine of 0.00.", "In a classical Monte Carlo (UppASD) the cooled state orders at 62 K, against 172 K in mean field. Since that state isn't the collinear order that was calculated, neither of its temperatures is given as a value. Couplings from small turns may not hold so far from the calculated order, so they suggest only that turning some spins would lower it.", "The response is on a k-mesh of 512 points, with a smearing of 0.1 eV.", "A metal's distant couplings converge slowly. In our test on 142 metals of up to 16 atoms, by the force theorem, a k-mesh 1.5 times as fine, with the couplings faded out by 36 Å, changed the mean-field temperature by a median 1%. It changed those stiffnesses and magnon speeds that we would give as values by a median 3%, and one in ten by over 14%, and it reversed the order's stability against small turns in 9 of the metals.", "The remaining notes are on the crystal's structure and ground state.", "Another structure of this formula, one built by analogy with a form of Ba₂ErReO₆, in space group C2/m, lies 11 meV per atom below the crystal.", "The magnetic order is undecided, since the lowest states are too close to rank with confidence.", "The Re ions lie on a symmetry axis and, by a rough count from the net moment, may have their d level partly filled. Uniform strains that split it led to no clearly lower state, but no run started from a Jahn–Teller distortion that alternates from ion to ion. So r²SCAN could have missed a gap that needs such a distortion, or an order of the orbitals or charges."]}, "run_times": {"this_property": ["r²SCAN single point (10 atoms, 5×5×5 k-mesh, spin-polarised, light settings): 8 s on 4 vCPUs (AMD EPYC).", "r²SCAN single point with exchange couplings (10 atoms, 8×8×8 k-mesh, spin-polarised): 9.1 min on 4 vCPUs (Intel Xeon).", "UppASD, classical Heisenberg Monte Carlo temperature scan with the model's ground state (1 spin and 184 couplings per cell, supercells of some thousands of spins): 8.0 min on 2 vCPUs (Intel Xeon).", "Together these used 53 vCPU-minutes."]}}